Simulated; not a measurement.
{"formula": "Y2RhIr3Ga4", "space_group": "P-4m2", "property": "plasma frequency and Fermi velocity", "method": {"name": "r²SCAN", "program": "The DFT code and BoltzTraP2 26.3.1", "known_error": "In our tests on 28 metals, its plasma frequencies missed the measured ones by 13% in the median and were mostly too high, most of all in the magnets Fe and FeSn, at 1.7 and 2.6 times the measured."}, "notes": ["BoltzTraP2 interpolated the bands from 126 irreducible k-points. The sums over the Fermi surface are at 300 K, without spin–orbit coupling. The plasma frequency is Drude's, unscreened. All electrons are taken to have one mean free path λ, which isn't calculated. Correlations that make electrons heavier are left out."], "structure": {"cell": {"a": 4.223, "c": 10.036}, "sites": [["Y", "2g", 0, 0.5, 0.2366], ["Rh", "1a", 0, 0, 0], ["Ir", "1b", 0.5, 0.5, 0], ["Ir", "2g", 0, 0.5, 0.6325], ["Ga", "1c", 0.5, 0.5, 0.5], ["Ga", "1d", 0, 0, 0.5], ["Ga", "2g", 0, 0.5, 0.8746]], "relaxed_in": "r²SCAN", "starting_structure": "a calculated one from the Alexandria database"}, "values": {"plasma_frequency_eV": 4.06, "rms_fermi_velocity_1e5_m_per_s": 5.16, "resistivity_times_mean_free_path_1e-16_ohm_m2": 16.1, "lowest_plasma_frequency_eV": 3.24, "highest_plasma_frequency_eV": 4.42, "resistivity_times_mean_free_path_along_best_axis_1e-16_ohm_m2": 13.4, "resistivity_times_mean_free_path_along_worst_axis_1e-16_ohm_m2": 26.3}, "ground_state": {"method": "r²SCAN", "program": "dft", "energy_above_hull_meV_per_atom": 9, "magnetic_order": "none"}, "notes_on_the_results": {"notes": ["The plasma frequency is 4.42 eV in the ab plane and 3.24 along c, with a root mean square of 4.06. On their own k-mesh, these sums have 0.42 states per eV and atom at the Fermi level.", "The resistivity times λ is 13.4 × 10⁻¹⁶ Ω m² in the ab plane and 26.3 along c, with a harmonic mean of 16.1."]}, "run_times": {"this_property": ["r²SCAN single point with band energies (10 atoms, 256 k-points, bands at 50 k-points): 26 s on 4 vCPUs (AMD EPYC).", "r²SCAN single point with band energies, 2 runs (10 atoms, 256 k-points): 13 s (bands at 126 k-points) and 35 s (bands at 320 k-points) on 16 vCPUs (AMD EPYC).", "BoltzTraP2, band interpolation and Boltzmann transport, 2 runs (10 atoms, 9 bands): 5 s (50 irreducible k-points) and 5 s (126 irreducible k-points) on 4 vCPUs.", "Together these used 15 vCPU-minutes."]}}